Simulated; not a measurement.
{"formula": "SrDy2O4", "space_group": "Pnma", "property": "electric field gradients and quadrupole couplings", "method": {"name": "r²SCAN", "program": "our DFT code", "known_error": "In our tests on 74 crystals, 83 quadrupole couplings of various elements lay typically 10% from the measured ones, and within 25% four times in five, though small ones can be far off."}, "notes": ["The gradients are for atoms at rest. Vzz is the tensor's principal value of largest size. A coupling is the size of eQVzz/h, for the isotope's tabulated quadrupole moment Q (Stone, IAEA, INDC(NDS)-0833, 2021). A site's number counts its element's sites in the structure's order.", "Any hyperfine field from the 4f moments of Dy is left out.", "The remaining notes are on the crystal's structure and ground state.", "Dy is calculated as trivalent, with its 4f electrons held in the core, so their moment and levels are left out. Its PAW file is pslibrary's, regenerated with an added f projector that was set by agreement with VASP.", "The gap in r²SCAN is usually too narrow, but the 4f levels that are left out, above all Pr's and Tb's, can really lie inside a wide gap, and make the real one narrower still."], "caution": "Some of these results are doubtful; see the notes after them.", "values": {"sites": {"Sr": {"Vzz_1e21_V_per_m2": 2.13, "asymmetry": 0.85, "isotope": "87Sr", "quadrupole_coupling_size_MHz": 15.7, "highest_NQR_line_MHz": 2.46}, "Dy1": {"Vzz_1e21_V_per_m2": null}, "Dy2": {"Vzz_1e21_V_per_m2": null}, "O1": {"Vzz_1e21_V_per_m2": -1.73, "asymmetry": 0.62, "Vzz_axis": "towards a neighbouring Dy", "isotope": "17O", "quadrupole_coupling_size_MHz": 1.07, "highest_NQR_line_MHz": 0.301}, "O2": {"Vzz_1e21_V_per_m2": -2.04, "asymmetry": 0.68, "Vzz_axis": "towards a neighbouring Dy", "isotope": "17O", "quadrupole_coupling_size_MHz": 1.26, "highest_NQR_line_MHz": 0.352}, "O3": {"Vzz_1e21_V_per_m2": 0.46, "asymmetry": 0.15, "Vzz_axis": "along b", "isotope": "17O", "quadrupole_coupling_size_MHz": 0.283, "highest_NQR_line_MHz": 0.084}, "O4": {"Vzz_1e21_V_per_m2": 2.66, "asymmetry": 0.47, "Vzz_axis": "at 89° to its shortest bond (to Dy)", "isotope": "17O", "quadrupole_coupling_size_MHz": 1.65, "highest_NQR_line_MHz": 0.475}}}, "structure": {"cell": {"a": 10.054, "b": 3.409, "c": 11.91}, "sites": [["Sr", "4c", 0.2479, 0.25, 0.1496], ["Dy", "4c", 0.0765, 0.25, 0.8892], ["Dy", "4c", 0.0782, 0.25, 0.3883], ["O", "4c", 0.0739, 0.25, 0.5778], ["O", "4c", 0.2879, 0.25, 0.8247], ["O", "4c", 0.3738, 0.25, 0.5195], ["O", "4c", 0.4861, 0.25, 0.2836]], "relaxed_in": "r²SCAN", "starting_structure": "a calculated one from the Materials Project"}, "ground_state": {"method": "r²SCAN", "program": "our DFT code", "energy_above_hull_meV_per_atom": 0, "magnetic_order_without_4f_moments": "none"}, "notes_on_the_results": {"notes": ["In 10²¹ V/m², Vzz comes out as −8.97 (asymmetry 0.94) at Dy1 and +15.8 (asymmetry 0.59) at Dy2. That isn't given as a value, since the 4f electrons are frozen as a round shell, which leaves out their own gradient.", "By Löwdin's projections, O1's p orbital along the axis of Vzz holds 1.68 electrons, and the two across it 1.66 each on average; O2's p orbital along the axis of Vzz holds 1.68 electrons, and the two across it 1.66 each on average; O4's p orbital along the axis of Vzz holds 1.65 electrons, and the two across it 1.67 each on average. These counts move charge from anions to cations, so they compare only between sites with like neighbours, and to about 0.03 electron. In our tests an imbalance of under 0.2 electron followed the gradient poorly.", "Where the asymmetry is near 1, Vzz's sign and axis say little."]}, "run_times": {"this_property": ["Our DFT code, r²SCAN single point with electric field gradients (28 atoms, 96 k-points): 11 s on 16 vCPUs (AMD EPYC).", "Our DFT code, r²SCAN single point (28 atoms, 96 k-points): 20 s on 16 vCPUs (AMD EPYC).", "Together these used 8.3 vCPU-minutes."]}}